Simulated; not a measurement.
{"formula": "ZnGeAsP", "space_group": "Cc", "property": "point defect", "of": {"defect": "Ge on Zn's site"}, "method": {"name": "HSE06 supercell at one k-point, with the atoms held where r²SCAN left them after a search in PBEsol, and corrected for its size", "program": "VASP 6.6.1, with our DFT code for the band gap and the permittivities, and pydefect 0.10.1 for the correction"}, "notes": ["Charges from +2 to 0 were calculated, in a supercell of 48 atoms whose images lie 10.3 Å apart. There, at one mean-value k-point, away from Γ, VASP relaxed eleven defect structures with PBEsol, and then, with r²SCAN, the best at each charge that the defect held. A relaxation stops, often at its first step in the second functional, once it is predicted to gain under 4 meV more in the first or 8 meV in the second, and that gain is counted. One that runs out of steps may have up to 50 meV left. The size correction (after Kumagai and Oba) uses a static permittivity of 13.3 to 13.7 by axis.", "Only the nearest neighbours are listed, so longer bonds may be left out.", "The remaining notes are on the crystal's structure and ground state.", "The gap in r²SCAN is typically 20 to 30% too narrow, by our tests."], "caution": "Some of these results are doubtful; see the notes after them.", "values": {"host_band_gap_eV": 1.61, "stable_charges": [2, 1, 0], "further_charges_may_be_stable": true, "transition_levels": [{"charges": "+2/+1", "above_valence_band_eV": 1.04, "below_conduction_band_eV": 0.56}, {"charges": "+1/0", "above_valence_band_eV": 1.25, "below_conduction_band_eV": 0.36}]}, "structure": {"cell": {"a": 7.87, "b": 7.863, "c": 6.72, "beta": 125.5}, "sites": [["Zn", "4a", 0, 0.1345, 0], ["Ge", "4a", 0.0136, 0.3798, 0.5001], ["As", "4a", 0.1341, 0.1245, 0.7501], ["P", "4a", 0.1317, 0.3781, 0.2505]], "relaxed_in": "r²SCAN", "starting_structure": "a calculated one from the Open Quantum Materials Database"}, "ground_state": {"method": "r²SCAN", "program": "our DFT code", "energy_above_hull_meV_per_atom": 3, "magnetic_order": "none"}, "notes_on_the_results": {"notes": ["VASP then ran HSE06 on three of the defect's structures and on the perfect cell, with the atoms held. Those are the states that were stable in r²SCAN or might become so, and the hybrid hasn't tested any other charge. The valence-band top is the perfect cell's highest level, moved by r²SCAN's step from its k-point to the true top, and the gap of 1.6 eV is HSE06's by our DFT code.", "As the Fermi level rises through the gap, the defect's charge goes from +2 to +1, then 0. (+2/+1) lies 1.04 eV above the valence-band top and 0.56 eV below the conduction-band bottom. (+1/0) lies 1.25 eV above the valence-band top and 0.36 eV below the conduction-band bottom. No negative state was found to be stable in the gap.", "Counting from the valence-band top, the study from r²SCAN's energies, in the same gap, has (+2/+1) at 0.92 eV; (+1/0) at 1.18 eV.", "At a charge of +2, it has 2 P at 2.38 Å and 2 As at 2.46 Å, where Zn had 2 P at 2.36 Å and 2 As at 2.45 Å. At a charge of +1, with one unpaired electron and 51% of the atoms' spin on one Ge, one As and one P, it has 2 P at 2.45 Å and 2 As at 2.52 Å, where Zn had 2 P at 2.36 Å and 2 As at 2.45 Å. At a charge of 0, it has 2 P at 2.47 Å and 2 As at 2.53 to 2.56 Å, where Zn had 2 P at 2.36 Å and 2 As at 2.45 Å.", "No run was made at a negative charge, since the search stops where PBEsol shows no level of the defect's own for more electrons, so such a state isn't ruled out.", "The charge +1 is stable by only 0.10 eV, which is within this method's error, so it may not be stable at all."], "on_the_method": {"known_error": "This sort of defect wasn't checked systematically, but donors' levels deeper than 0.1 eV were 0.3 eV from measured ones on average, and anion vacancies' 0.5 eV."}}, "run_times": {"this_property": ["Our DFT code, r²SCAN single point (8 atoms, 60 k-points): 8 s on 4 vCPUs (AMD EPYC).", "Our DFT code, HSE06 single point with band energies (8 atoms, 100 k-points, bands at 3 k-points): 98 s on 16 vCPUs (AMD EPYC).", "Our DFT code, r²SCAN single point with band energies (8 atoms, 128 k-points, bands at 4 k-points): 13 s on 4 vCPUs (AMD EPYC).", "Our DFT code, r²SCAN DFPT Γ-point phonons, permittivity and Born charges with their ground state (8 atoms, 128 k-points, 432-point k-mesh for the density and further k-points of its own for the field's response): 1.7 min on 16 vCPUs (AMD EPYC).", "pydefect, finite-size charge corrections, 10 runs: 2 to 3 s each on 4 vCPUs (AMD EPYC), summing to 21 s.", "Its runs, timed or not, include those on the perfect crystal, and the semilocal search for the defect's structures."]}}